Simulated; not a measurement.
{"material": "amorphous SiO₂/largely crystalline HfO₂ with an oxide layer of 75% Eu and 25% Ga", "family": "dipole layers between amorphous silica and largely crystalline hafnia", "design": {"dopant": "Ga", "codopant": "Eu", "share": 75}, "added_cations_1e14_per_cm2": {"Eu": 5.44, "Ga": 1.81}, "method": "Learned potentials made this structure. NEP89 quenched the two films, and PET-MAD relaxed them, and then, with every mass set to 25 u, melted the middle of the stack at 5000 K, held it at 3200 K for 4.5 ps, cooled it to 1400 K in 9 ps and then to 100 K, and relaxed it. r²SCAN in VASP at 420 eV (PAW, Γ point, dipole correction) then relaxed it for up to 12 steps, towards 0.12 eV/Å. Atoms tagged 0 stayed where the potentials put them, and those tagged 2 moved as one body. A threshold shift is the vacuum step of a blank, which is the same stack with a layer of HfO₂, less this stack's. The learned potential is poor for open 4f shells, so it melted Y in place of Eu, and only the DFT relaxation tells the two apart. There Eu is trivalent, with its 4f electrons held in the core, so their levels are left out of the gap. Our DFT code has no PAW file of Eu, Gd or Yb with 4f in the core, so VASP calculated these cells. The undoped ones are our DFT code's.", "check_against_measurements": "This method missed its check: for six elements, differences between mean shifts were 0.32 V off, where 0.25 was allowed and predicting no change gives 0.44. That supports a large change's direction, and not its size. The other quantities are unchecked. No measured shift was compared for Eu. No measured shift was compared for Ga.", "limits": "There is no silicon channel, gate metal or fixed charge, and the layer was put at the interface by hand. The potentials have no explicit long-range electrostatics. PET-MAD's energies favour large dipoles more than r²SCAN's do, so it probably exaggerates differences between layers. The slab's free faces can set its gap. The melt's height is fixed by an assumed volume for each oxide, which the added thickness mostly repeats.", "note": "This is one small glass. Its step scatters from glass to glass by 0.6 to 1.2 V, depending on the layer, so only the mean of many is a prediction. A state's shares are of its weight inside VASP's PAW spheres, and another division would give other shares.", "zero_of_the_shifts": "The blank only adds HfO₂ to HfO₂, which should shift nothing, yet its vacuum step lies 0.26 ± 0.05 V from that of the stack with no layer, for an unknown cause. So the zero of these shifts is unsure by about that much, and those from the blank were mostly more negative than the measured ones.", "threshold_shift_of_all_cells_V": {"mean": -0.338, "standard_error": 0.074, "cells": 128, "mean_from_the_stack_with_no_layer": -0.073}, "r2SCAN": {"vacuum_step_hafnia_less_silica_eV": -2.589, "slab_gap_eV": 3.194, "highest_filled_state_shares": {"O": 0.95, "Si": 0.01, "Hf": 0.0, "Eu": 0.04, "Ga": 0.0}, "lowest_empty_state_shares": {"O": 0.14, "Si": 0.0, "Hf": 0.86, "Eu": 0.0, "Ga": 0.0}, "threshold_shift_V": 0.972, "largest_force_left_eV_per_angstrom": 0.133, "dopants": {"Eu": {"effective_coordination_number": 5.36, "oxygen_bond_angstrom": 2.307, "share_of_its_oxygens_on_Si": 0.58, "share_of_its_oxygens_on_Hf": 0.46}, "Ga": {"effective_coordination_number": 4.29, "oxygen_bond_angstrom": 1.883, "share_of_its_oxygens_on_Si": 0.75, "share_of_its_oxygens_on_Hf": 0.38}}, "Si_O_Si_bridges": 39, "oxygens_on_one_Si": 18, "O_O_bonds": 0}, "structure_from_the_learned_potentials": {"cell_angstrom": [10.5, 10.5, 29.0], "elements": "O O O O Si O Si O O O O O Si O O Si Si Si O Si Si O O O Si O Si O O Si O O O Si O O O O O Si Si O O Si O O O O O Si Si O O O O O O Si Si O Si O O O Si Si O O Si O O Si O O Hf Hf O O O O O O O O O Hf Hf O Hf O Hf Hf Hf Hf O O Hf O Hf O O O O O O O O Hf Hf O Hf Hf Hf O O O Hf O O O O O O Hf O Hf O O O O O O Hf Hf O O O Hf O O O O Hf Hf Eu O O Eu O O O Ga O Eu Ga Eu Eu O O Eu O O O O", "tags": "10110000110111101011100100001110110111110001000101110100000011100101001011211212112221121211122221221211121222221122222121121111121221211112221211111111111111111111", "positions_angstrom": [[2.867, 9.07, 9.062], [8.443, 6.073, 8.033], [5.325, 4.817, 10.503], [4.846, 7.543, 13.237], [9.724, 2.888, 8.515], [2.887, 0.908, 8.219], [4.263, 3.494, 7.187], [10.034, 6.24, 6.023], [0.472, 9.144, 10.436], [5.562, 6.945, 17.345], [4.219, 4.968, 6.52], [10.416, 6.26, 10.422], [3.895, 3.915, 10.303], [4.522, 8.213, 10.792], [8.373, 1.124, 12.188], [7.697, 0.242, 6.044], [10.215, 8.856, 14.678], [8.454, 5.959, 6.4], [6.747, 9.673, 10.035], [1.412, 5.792, 11.003], [7.563, 5.172, 14.149], [3.634, 6.554, 8.382], [2.22, 6.694, 6.217], [6.487, 1.647, 10.479], [1.938, 1.7, 7.133], [7.77, 4.581, 5.81], [6.352, 8.117, 6.304], [4.83, 7.526, 6.16], [7.823, 5.893, 10.414], [5.836, 0.216, 10.785], [7.736, 3.617, 11.332], [3.028, 2.708, 6.431], [8.892, 8.728, 9.061], [9.17, 5.725, 9.492], [8.655, 2.882, 7.327], [9.18, 1.947, 9.825], [6.671, 5.347, 12.801], [1.262, 5.44, 12.564], [1.879, 0.751, 10.695], [7.962, 2.092, 10.971], [7.491, 9.409, 8.687], [9.236, 10.458, 5.601], [0.541, 7.594, 8.118], [2.884, 0.12, 9.598], [6.641, 9.567, 5.572], [3.904, 3.24, 8.779], [10.012, 4.357, 9.149], [4.299, 0.359, 10.377], [6.643, 8.289, 7.887], [3.399, 7.663, 9.688], [6.789, 4.939, 11.226], [3.512, 9.8, 13.088], [7.672, 0.173, 7.678], [0.09, 0.297, 17.741], [0.144, 10.117, 7.885], [0.609, 8.67, 5.717], [5.844, 3.1, 7.016], [0.024, 8.908, 8.966], [0.727, 7.261, 6.518], [7.322, 1.73, 5.492], [1.713, 4.644, 16.892], [2.404, 4.644, 10.347], [2.312, 7.094, 10.708], [1.306, 0.767, 5.96], [0.179, 10.134, 6.255], [4.59, 8.825, 12.343], [0.671, 2.4, 7.933], [7.028, 4.009, 15.169], [3.73, 6.478, 6.784], [7.495, 7.1, 5.758], [3.943, 2.919, 11.553], [7.357, 3.101, 6.398], [8.4, 7.129, 17.781], [0.82, 3.827, 18.033], [7.573, 7.088, 23.08], [2.846, 3.826, 19.453], [7.239, 5.35, 19.242], [8.721, 1.838, 23.508], [7.887, 2.55, 18.934], [9.047, 3.59, 21.695], [7.6, 0.376, 17.63], [4.875, 10.107, 17.711], [3.47, 5.334, 23.505], [1.073, 3.585, 21.502], [1.034, 8.838, 23.46], [1.156, 0.468, 19.394], [9.563, 3.705, 19.022], [8.722, 8.836, 23.508], [6.182, 3.567, 19.387], [6.321, 3.59, 21.495], [5.173, 7.219, 15.141], [7.63, 2.286, 16.627], [7.225, 5.591, 17.057], [7.573, 3.588, 23.081], [3.476, 8.842, 23.504], [6.28, 8.84, 23.449], [4.912, 8.84, 21.975], [2.506, 1.794, 19.297], [10.164, 8.839, 21.986], [3.476, 1.839, 23.504], [9.128, 5.103, 13.916], [3.792, 3.588, 21.687], [9.578, 9.399, 13.313], [1.142, 4.326, 15.401], [10.131, 8.613, 19.843], [3.797, 7.089, 21.695], [8.979, 1.548, 15.395], [4.912, 1.84, 21.974], [7.576, 0.087, 23.081], [1.032, 1.84, 23.463], [10.164, 1.839, 21.987], [2.326, 3.587, 23.085], [6.269, 0.01, 19.204], [8.96, 9.123, 15.713], [9.045, 7.091, 21.69], [6.276, 5.339, 23.452], [2.326, 7.088, 23.085], [6.323, 7.087, 21.493], [1.075, 7.091, 21.501], [4.357, 5.462, 15.121], [3.796, 0.091, 21.688], [9.827, 5.633, 19.82], [7.694, 9.029, 19.363], [2.33, 0.088, 23.086], [6.077, 1.512, 15.509], [9.141, 9.32, 17.757], [5.154, 8.868, 19.885], [5.292, 1.784, 19.81], [4.619, 4.796, 19.789], [1.028, 5.343, 23.453], [0.331, 8.141, 17.48], [8.718, 5.341, 23.504], [4.91, 5.338, 21.977], [4.26, 8.283, 18.208], [6.28, 1.841, 23.448], [2.44, 8.636, 19.05], [2.071, 5.549, 19.715], [8.097, 7.082, 19.753], [6.016, 9.208, 15.003], [9.049, 0.088, 21.695], [1.074, 0.087, 21.505], [6.324, 0.088, 21.495], [1.057, 7.176, 19.186], [10.16, 5.342, 21.98], [4.634, 3.464, 15.614], [10.321, 1.915, 19.903], [7.154, 6.473, 15.139], [2.924, 1.394, 12.573], [0.86, 1.414, 13.25], [8.744, 4.15, 17.206], [0.418, 7.325, 14.758], [0.365, 5.498, 14.1], [3.152, 1.76, 14.964], [7.64, 10.462, 14.223], [1.622, 7.918, 16.175], [10.386, 0.251, 11.669], [0.744, 1.487, 15.322], [1.809, 6.243, 17.185], [1.028, 9.683, 15.237], [4.376, 10.444, 15.494], [5.854, 10.029, 12.289], [3.144, 3.94, 17.34], [3.457, 8.324, 16.152], [6.01, 3.748, 17.396]]}, "structure_after_r2SCAN": {"cell_angstrom": [10.5, 10.5, 29.0], "elements": "O O O O Si O Si O O O O O Si O O Si Si Si O Si Si O O O Si O Si O O Si O O O Si O O O O O Si Si O O Si O O O O O Si Si O O O O O O Si Si O Si O O O Si Si O O Si O O Si O O Hf Hf O O O O O O O O O Hf Hf O Hf O Hf Hf Hf Hf O O Hf O Hf O O O O O O O O Hf Hf O Hf Hf Hf O O O Hf O O O O O O Hf O Hf O O O O O O Hf Hf O O O Hf O O O O Hf Hf Eu O O Eu O O O Ga O Eu Ga Eu Eu O O Eu O O O O", "tags": "10110000110111101011100100001110110111110001000101110100000011100101001011211212112221121211122221221211121222221122222121121111121221211112221211111111111111111111", "positions_angstrom": [[2.849, 9.056, 9.021], [8.443, 6.073, 8.033], [5.286, 4.916, 10.37], [4.843, 7.502, 13.102], [9.724, 2.888, 8.515], [2.887, 0.908, 8.219], [4.263, 3.494, 7.187], [10.034, 6.24, 6.023], [0.542, 9.106, 10.417], [5.525, 6.844, 17.197], [4.219, 4.968, 6.52], [10.425, 6.286, 10.394], [3.884, 3.975, 10.257], [4.545, 8.23, 10.698], [8.215, 1.188, 12.118], [7.697, 0.242, 6.044], [10.175, 8.8, 14.476], [8.454, 5.959, 6.4], [6.721, 9.711, 10.011], [1.417, 5.793, 10.938], [7.513, 5.123, 13.993], [3.634, 6.554, 8.382], [2.22, 6.694, 6.217], [6.381, 1.673, 10.372], [1.938, 1.7, 7.133], [7.77, 4.581, 5.81], [6.352, 8.117, 6.304], [4.83, 7.526, 6.16], [7.828, 5.988, 10.398], [5.768, 0.237, 10.733], [7.675, 3.67, 11.101], [3.028, 2.708, 6.431], [8.892, 8.77, 9.121], [9.173, 5.739, 9.484], [8.655, 2.882, 7.327], [9.133, 1.929, 9.785], [6.59, 5.304, 12.683], [1.282, 5.337, 12.472], [1.791, 0.802, 10.582], [7.856, 2.123, 10.864], [7.491, 9.409, 8.687], [9.236, 10.458, 5.601], [0.541, 7.594, 8.118], [2.823, 0.094, 9.565], [6.641, 9.567, 5.572], [3.904, 3.24, 8.779], [10.012, 4.357, 9.149], [4.209, 0.357, 10.404], [6.643, 8.289, 7.887], [3.393, 7.654, 9.652], [6.742, 5.005, 11.093], [3.455, 9.746, 13.016], [7.672, 0.173, 7.678], [0.017, 0.214, 17.539], [0.144, 10.117, 7.885], [0.609, 8.67, 5.717], [5.844, 3.1, 7.016], [0.024, 8.908, 8.966], [0.727, 7.261, 6.518], [7.322, 1.73, 5.492], [1.629, 4.564, 16.731], [2.384, 4.666, 10.23], [2.344, 7.094, 10.72], [1.306, 0.767, 5.96], [0.179, 10.134, 6.255], [4.552, 8.805, 12.253], [0.671, 2.4, 7.933], [6.988, 3.954, 15.006], [3.73, 6.478, 6.784], [7.495, 7.1, 5.758], [3.962, 3.039, 11.554], [7.357, 3.101, 6.398], [8.368, 7.031, 17.576], [0.738, 3.712, 17.843], [7.529, 6.993, 22.83], [2.802, 3.743, 19.262], [7.239, 5.229, 19.059], [8.677, 1.744, 23.258], [7.822, 2.45, 18.717], [9.003, 3.495, 21.445], [7.513, 0.283, 17.41], [4.788, 9.99, 17.551], [3.427, 5.24, 23.256], [1.03, 3.491, 21.252], [0.99, 8.743, 23.211], [1.094, 0.397, 19.162], [9.484, 3.629, 18.814], [8.678, 8.742, 23.258], [6.137, 3.482, 19.162], [6.278, 3.496, 21.246], [5.135, 7.165, 14.997], [7.539, 2.22, 16.434], [7.174, 5.506, 16.875], [7.53, 3.494, 22.832], [3.433, 8.747, 23.254], [6.237, 8.745, 23.199], [4.869, 8.746, 21.725], [2.438, 1.712, 19.026], [10.121, 8.744, 21.736], [3.432, 1.744, 23.254], [9.069, 5.051, 13.725], [3.749, 3.494, 21.437], [9.512, 9.359, 13.135], [1.064, 4.231, 15.244], [10.028, 8.473, 19.622], [3.753, 6.994, 21.445], [8.893, 1.517, 15.248], [4.868, 1.746, 21.725], [7.532, -0.008, 22.831], [0.988, 1.745, 23.213], [10.12, 1.745, 21.737], [2.282, 3.492, 22.835], [6.201, -0.084, 18.964], [8.926, 9.046, 15.53], [9.002, 6.997, 21.44], [6.232, 5.245, 23.202], [2.282, 6.994, 22.836], [6.279, 6.992, 21.244], [1.031, 6.997, 21.251], [4.223, 5.467, 14.931], [3.752, -0.004, 21.438], [9.803, 5.541, 19.596], [7.61, 8.928, 19.123], [2.287, -0.007, 22.837], [6.011, 1.452, 15.328], [9.066, 9.232, 17.538], [5.101, 8.769, 19.678], [5.232, 1.704, 19.583], [4.585, 4.714, 19.576], [0.985, 5.248, 23.203], [0.27, 8.097, 17.291], [8.675, 5.246, 23.255], [4.866, 5.243, 21.727], [4.193, 8.163, 18.035], [6.236, 1.747, 23.198], [2.383, 8.507, 18.871], [2.025, 5.452, 19.479], [8.056, 7.005, 19.526], [5.933, 9.113, 14.911], [9.005, -0.006, 21.446], [1.031, -0.007, 21.256], [6.28, -0.007, 21.245], [0.98, 7.069, 18.952], [10.116, 5.247, 21.731], [4.537, 3.435, 15.371], [10.265, 1.827, 19.681], [7.105, 6.41, 14.996], [2.877, 1.419, 12.455], [0.764, 1.431, 13.129], [8.689, 4.074, 17.019], [0.352, 7.26, 14.561], [0.307, 5.431, 13.95], [3.044, 1.748, 14.82], [7.541, 10.418, 14.07], [1.555, 7.865, 15.978], [10.267, 0.292, 11.518], [0.673, 1.516, 15.233], [1.675, 6.167, 17.003], [0.999, 9.607, 15.049], [4.232, 10.377, 15.333], [5.791, 10.048, 12.241], [3.074, 3.9, 17.173], [3.407, 8.201, 16.012], [5.948, 3.698, 17.199]]}, "run_times": ["melt and quench of 2 cells with the learned potential PET-MAD, 64 runs (164 atoms): 2,820 to 4,438 s each on 4 vCPUs (AMD EPYC, Intel Xeon).", "r²SCAN relaxation in VASP, 128 runs (164 atoms): 998 to 4,667 s each on 16 vCPUs (AMD EPYC, Intel Xeon).", "HSE06 single point in VASP, 4 runs (164 atoms): 1,735 to 1,908 s each on 16 vCPUs (AMD EPYC, Intel Xeon)."]}